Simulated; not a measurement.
{"formula": "Ta2MoO6", "space_group": "P4_2/mnm", "property": "relaxed structure and formation energy", "method": {"name": "r²SCAN+U (U = 2.7 eV on Mo)", "program": "dft", "known_error": "On oxides and halides with a U in our tests, it missed measured formation enthalpies by 0.03 eV per atom and volumes by 1% on average. Its competing phases and elements may have used any of our builds. Put on one zero, their energies agreed within 0.13 meV per atom in nine of ten, but about one magnetic run in fifty ended in another state."}, "notes": ["A learned potential took the relaxation's first steps, and DFT finished it. No distortion of lower symmetry was looked for, except any that an order of spins or orbitals brings, so the crystal may be unstable against one.", "The values with spin–orbit coupling rest on a further run, with no atom moved and the spins started along c. All the others leave it out.", "The hull is built from a list of measured and predicted phases of these elements, in the same method. Most of those were relaxed by a learned potential and then loosely by DFT, which in a few left the potential's cell as it was.", "The energies of the metals with a U, and of O₂, F₂ and Cl₂, each have a shift that is fitted to measured formation enthalpies.", "A label such as O1 counts that element's sites, in the structure's order.", "The formation energy is relative to bcc Ta, Mo's fitted energy and O₂'s fitted energy.", "Our list of phases has no other structure of this formula, so none was compared.", "The gap in r²SCAN+U may be too narrow, but a U on Mo or W can also open a gap in a crystal that is really a metal.", "r²SCAN+U can choose the wrong magnetic order, or give one to a crystal that really has none."], "caution": "Some of these results are doubtful; see the notes after them.", "structure": {"cell": {"a": 4.923, "c": 8.869}, "sites": [["Ta", "4e", 0, 0, 0.3238], ["Mo", "2a", 0, 0, 0], ["O", "4f", 0.3149, 0.3149, 0], ["O", "8j", 0.2848, 0.2848, 0.3221]], "relaxed_in": "r²SCAN+U (U = 2.7 eV on Mo)", "before_relaxation": {"source": "a guess, made by putting other elements into another crystal's structure, and relaxing or resizing it with learned potentials", "space_group": "P4_2/mnm", "cell": {"a": 4.929, "c": 8.549}, "sites": [["Ta", "4e", 0, 0, 0.317], ["Mo", "2a", 0, 0, 0], ["O", "4f", 0.304, 0.304, 0], ["O", "8j", 0.2824, 0.2824, 0.3342]]}}, "values": {"formation_energy_eV_per_atom": -2.789, "energy_above_hull_meV_per_atom": 80, "band_gap_eV": 0.9, "gap_is_direct": false, "least_direct_gap_eV": 0.99, "density_g_per_cm3": 8.56, "volume_Å3_per_atom": 11.94, "magnetic_order": "antiferromagnetic", "kind_of_order_is_decided_in_this_method": true, "net_moment_μB_per_formula_unit": 0.0, "formation_energy_with_spin_orbit_eV_per_atom": -2.785, "band_gap_with_spin_orbit_eV": 0.89, "dimensions_of_bonding": 3, "is_polar": false, "nearest_neighbours_Å": {"Ta–O": 1.98, "Mo–O": 2.18}, "neighbours": {"Ta": "6 O (4 at 1.98 and 2 at 2.03 Å) [TaO₆ octahedron, angles 79 to 98°]", "Mo": "6 O (4 at 2.18 and 2 at 2.19 Å) [MoO₆ octahedron]", "O1": "2 Ta at 2.03 Å and 1 Mo at 2.19 Å", "O2": "2 Ta at 1.98 Å and 1 Mo at 2.18 Å"}, "shortest_distances_of_other_pairs_Å": {"Ta–Mo": 2.87, "Ta–Ta": 3.13}, "lowest_mixture_of_other_formulas": [{"formula": "Ta2O5", "space_group": "C2/c", "share_of_atoms": 0.518, "formation_energy_eV_per_atom": -3.196, "structure_is_by_analogy": true}, {"formula": "TaMoO4", "space_group": "P-42_1m", "share_of_atoms": 0.444, "formation_energy_eV_per_atom": -2.725, "structure_is_from": "our own calculations"}, {"formula": "Mo", "share_of_atoms": 0.037}], "energy_above_that_mixture_meV_per_atom": 80}, "notes_on_the_results": {"notes": ["Through its 6 O, Ta shares edges with 1 Ta and 1 Mo, and corners with 4 Ta (Ta–O–Ta 140°) and 4 Mo. Through its 6 O, Mo shares edges with 2 Ta, and corners with 8 Ta.", "The lowest calculated mixture of competing phases rests on the fitted energy of Mo, with which that metal's compounds are usually off by 0.1 eV for each of its atoms, and seldom by over 0.3. Alloys and other metal-rich compounds of Mo are left out in r²SCAN+U, and one of them might lower the mixture.", "Occupations of the d shells' natural orbitals, out of 1 for each spin, with U = 2.7 eV on Mo: Mo, majority 0.97, 0.96, 0.86, 0.24 × 2 and minority 0.71, 0.22, 0.21, 0.08 × 2.", "The band gap is indirect, from a point near k = (0.25, 0.25, 0.5) to a point near k = (0.18, 0.18, 0). The least direct gap lies at a point near k = (0.22, 0.22, 0). Here k is in the reciprocal axes of the conventional cell."]}, "run_times": {"relaxation_and_ground_state": ["The learned potential PET-MAD, first guess at the structure, which DFT may not use (18 atoms): 9 s on 4 vCPUs (AMD EPYC).", "r²SCAN+U single point, 10 runs: from 7 s (18 atoms, 36 k-points, light settings) to 35 s (36 atoms, 16 k-points, spin-polarised, light settings) on 4 vCPUs (AMD EPYC), summing to 3.2 min.", "r²SCAN+U single point (18 atoms, 192 k-points, spin-polarised): 13 s on 16 vCPUs (AMD EPYC).", "r²SCAN+U search for the lowest filling of the orbitals (18 atoms, 18 k-points, spin-polarised, light settings): 75 s on 4 vCPUs (AMD EPYC).", "r²SCAN+U relaxation (18 atoms, 75 k-points, spin-polarised, 7 steps): 16 s on 16 vCPUs (AMD EPYC).", "r²SCAN+U single point with band energies, 4 runs (18 atoms, spin-polarised): from 5 s (75 k-points, bands at 20 k-points) to 22 s (192 k-points, bands at 105 k-points) on 16 vCPUs (AMD EPYC), summing to 64 s.", "r²SCAN+U+SOC single point with band energies (18 atoms, 75 k-points, bands at 20 k-points): 19 s on 16 vCPUs (AMD EPYC).", "Together these used 48 vCPU-minutes."]}}